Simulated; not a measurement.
{"formula": "YTaSi", "space_group": "P4/nmm", "property": "a calculation that gave no result", "of": {"calculation": "magnetocrystalline anisotropy", "settings": {"functional": "r2SCAN", "self-consistent": false}}, "method": {"name": "magnetocrystalline anisotropy, for the crystal as relaxed in r²SCAN", "program": "dft"}, "notes": ["The remaining notes are on the crystal's structure and ground state.", "r²SCAN can give a metal moments that are too large, or that the real one lacks, and can choose the wrong order."], "structure": {"origin_choice": 2, "cell": {"a": 3.988, "c": 7.819}, "sites": [["Y", "2c", 0.25, 0.25, 0.3525], ["Ta", "2a", 0.75, 0.25, 0], ["Si", "2c", 0.25, 0.25, 0.7653]], "relaxed_in": "r²SCAN", "starting_structure": "a calculated one from the Open Quantum Materials Database"}, "ground_state": {"method": "r²SCAN", "program": "dft", "energy_above_hull_meV_per_atom": 0, "magnetic_order": "ferromagnetic"}, "notes_on_the_results": {"notes": ["The anisotropy is not settled, since the spins' response to spin–orbit coupling could not be solved."]}, "run_times": {"this_calculation": ["r²SCAN single point with force-theorem magnetic anisotropy, stopped by an error (6 atoms, 432 k-points, spin-polarised): 17 s on 16 vCPUs (AMD EPYC)."]}}